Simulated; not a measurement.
{"formula": "CdSb", "space_group": "Pbca", "property": "band gap", "method": {"name": "HSE06, without phonons or spin–orbit coupling, but for the values that name the coupling", "program": "dft", "known_error": "In our tests on 27 semiconductors to which it gave under 1 eV, HSE06 missed the measured gap by 0.2 eV on average."}, "notes": ["HSE06's band edges were sought on its k-mesh, at points where the ground state's bands lie at or near their edges, and where its own levels pointed to a narrower gap. So a place that symmetry doesn't fix is usually taken from those bands, and is only rough.", "The change that spin–orbit coupling makes to the gap is from HSE06 made self-consistent with it.", "Coordinates of k are in the reciprocal axes of the conventional cell."], "values": {"band_gap_eV": 0.53, "gap_type": "indirect", "valence_top_at": "near k = (0.43, 0, 0)", "conduction_bottom_at": "near k = (0.28, 0.23, 0.13)", "least_direct_gap_eV": 0.81, "least_direct_gap_at": "near k = (0.47, 0, 0)", "band_gap_with_spin_orbit_eV": 0.5, "least_direct_gap_with_spin_orbit_eV": 0.78}, "measured": ["The measured band gap is 0.45 eV, an indirect gap, at room temperature, by infrared absorption, on a single crystal, taken here to be of the form with space group Pbca (Ermanis and Miller, Journal of The Electrochemical Society, 1961).", "A measured gap includes the effects of vibrations and of spin–orbit coupling, which usually narrow it, and an optical one is lower again by the exciton's binding. Where the gap is indirect, a value that isn't said to be direct or indirect may be the lowest direct gap.", "Measured: band gap 0.5 eV.", "Measured: band gap 0.45 eV (298 K).", "Measured: band gap 0.48 eV (orthorhombic)."], "structure": {"cell": {"a": 6.496, "b": 8.281, "c": 8.575}, "sites": [["Cd", "8c", 0.0454, 0.1203, 0.1331], ["Sb", "8c", 0.1395, 0.5741, 0.8965]], "relaxed_in": "r²SCAN+rVV10", "starting_structure": "a measured one from the Crystallography Open Database"}, "ground_state": {"method": "r²SCAN+rVV10", "program": "dft", "energy_above_hull_meV_per_atom": 0, "band_gap_eV": 0.33, "band_gap_with_spin_orbit_eV": 0.31, "magnetic_order": "none"}, "notes_on_the_results": {"notes": ["At their nearest, the two edges' k-points lie 0.25 Å⁻¹ apart."]}, "run_times": {"this_property": ["HSE06 single point with band energies (16 atoms, 54 k-points, bands at 8 k-points): 57 s on 32 vCPUs (AMD EPYC).", "HSE06 single point with band energies (16 atoms, 12 k-points, bands at 3 k-points): 26 s on 16 vCPUs (AMD EPYC).", "HSE06+SOC single point with band energies (16 atoms, 12 k-points, bands at 3 k-points): 2.2 min on 32 vCPUs (AMD EPYC).", "Together these used 1.8 vCPU-hours."]}}